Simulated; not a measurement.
{"formula": "KNbO3", "space_group": "P4mm", "property": "elastic stiffness", "method": {"name": "r²SCAN, from the stresses under small strains with the atoms relaxed, at 0 K", "program": "dft", "known_error": "In our tests of r²SCAN on semiconductors and insulators without moments, the bulk modulus was typically 6% from the measured one (167 crystals), and the shear modulus 4%, mostly too high (57)."}, "notes": ["The remaining notes are on the crystal's structure and ground state.", "The gap in r²SCAN is typically 20 to 30% too narrow, by our tests."], "caution": "Some of these results are doubtful; see the notes after them.", "structure": {"cell": {"a": 3.975, "c": 4.107}, "sites": [["K", "1a", 0, 0, 0], ["Nb", "1b", 0.5, 0.5, 0.4829], ["O", "1b", 0.5, 0.5, 0.0337], ["O", "2c", 0.5, 0, 0.5269]], "relaxed_in": "r²SCAN", "starting_structure": "a calculated one from the Materials Project"}, "values": {"bulk_modulus_GPa": null, "shear_modulus_GPa": null, "young_modulus_GPa": null, "poisson_ratio": null, "elastically_stable": null, "elastic_constants_GPa": null, "density_g_per_cm3": 4.6}, "measured": ["The measured bulk modulus is 142 GPa, by x-ray diffraction, for the crystal whose published structure has space group Amm2 (quoted by Errandonea and Moya, arXiv:cond-mat/9707309, 1997).", "A bulk modulus that is fitted to volumes under pressure depends on how fast the fit lets it rise with pressure, and can be off by several per cent. At room temperature it also tends to lie below its value at 0 K.", "Measured on KNbO3 (perovskite type): density 4.62 g/cm³ (X-ray cell volume).", "Measured on KNbO3 (distorted perovskite, Amm2): density 4.62 g/cm³.", "Measured on KNbO3 (orthorhombic, Amm2): density 4.617 g/cm³."], "ground_state": {"method": "r²SCAN", "program": "dft", "energy_above_hull_meV_per_atom": 0, "magnetic_order": "none"}, "notes_on_the_results": {"notes": ["Two cells with opposite strains lie on average 0.61 meV per atom lower than they would if their stress were linear in the strain, so the stresses give no reliable elastic constants. That happens where the structure is a shallow saddle at 0 K, so that a small strain of either sign tips its atoms off their places.", "A linear fit to the stresses all the same gives, in GPa, C₁₁ = 366, C₁₂ = 107, C₁₃ = 78.4, C₃₃ = 133, C₄₄ = 68.6, C₆₆ = 99.5 (atoms relaxed under strains of about 1%, x along a and y in the plane of a and b). Hill's mean of those gives a bulk modulus of 137 GPa and a shear modulus of 82.1 GPa. These numbers may be far off, and don't count as results."]}, "run_times": {"this_property": ["r²SCAN relaxation in a fixed cell for the elastic constants, 5 runs (5 atoms, 250 k-points): from 8 s (1 step) to 28 s (7 steps) on 4 vCPUs (Intel Xeon), summing to 1.7 min."]}}